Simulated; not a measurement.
{"formula": "Ca2MoO4", "space_group": "Pbca", "property": "altermagnetism and spin splitting", "method": {"name": "r²SCAN+U (U = 2.7 eV on Mo)", "program": "dft", "known_error": "Its classing of a given order agreed with a second analysis for all 137 antiferromagnets in our tests, and r²SCAN overstated the largest splitting by 40% in the one metal that we set against photoemission (Yang et al., arXiv:2405.12575)."}, "notes": ["In the calculated order, spins are opposed in all of the Mo–Mo pairs at 3.98 Å and in none at 5.58 Å. The real crystal's pattern can be another.", "A mean splitting is over a k-mesh with points where symmetry allows no splitting, which in our tests made it typically 5% too low, and can hide most of a small one.", "The search can miss an order that alternates from cell to cell, which would be no altermagnet. In our tests on 166 altermagnets that such a search had put below all other sorts of order, a missed one cut that lead by over 25% in a quarter of them, and lay below the altermagnet in two.", "The remaining notes are on the crystal's structure and ground state.", "The gap in r²SCAN+U may be too narrow, but a U on Mo or W can also open a gap in a crystal that is really a metal.", "r²SCAN+U can choose the wrong magnetic order, or give one to a crystal that really has none."], "values": {"is_altermagnet": true, "largest_spin_moment_within_a_sphere_μB": 1.06, "wave_type": "d", "mean_splitting_in_the_top_1_eV_of_filled_states_eV": 0.018, "mean_splitting_in_the_bottom_1_eV_of_empty_states_eV": 0.038, "largest_splitting_in_those_filled_states_eV": 0.086, "is_clearly_below_other_sorts_of_order": false, "best_other_order_less_best_altermagnet_meV_per_magnetic_atom": 0.2}, "structure": {"cell": {"a": 5.575, "b": 5.692, "c": 11.647}, "sites": [["Ca", "8c", 0.0089, 0.0553, 0.35], ["Mo", "4a", 0, 0, 0], ["O", "8c", 0.0875, 0.0356, 0.8334], ["O", "8c", 0.1971, 0.2103, 0.5333]], "relaxed_in": "r²SCAN+U (U = 2.7 eV on Mo)", "starting_structure": "a calculated one from the Alexandria database"}, "ground_state": {"method": "r²SCAN+U", "program": "dft", "energy_above_hull_meV_per_atom": 22, "magnetic_order": "antiferromagnetic"}, "notes_on_the_results": {"notes": ["It is an altermagnet, of d-wave type. No translation or inversion takes one spin's atoms to the other's, but a twofold screw rotation does. So the two spins' bands are split, with a sign that changes across two surfaces through Γ. Of the orders that were searched, the best that isn't an altermagnet lies 0.5 meV per Mo higher. That compares the best order of each sort on the structure and k-points of the search's rougher runs, and so leaves out what each gains by relaxing. Some planes of its magnetic atoms lie 5.8 Å apart, and with the spins reversed in every other period across those it would be no altermagnet. With no atom moved, that order lies within 0.5 meV per Mo of it, which is too close to rank. The energy that is given for the best other order counts that one too.", "The splittings leave out spin–orbit coupling, and are between each band and the same band of the other spin at its k-point. The largest splitting found in the top 1 eV of the filled states is 0.086 eV, between −0.39 and −0.30 eV from the valence top, at a point near k = (0.33, 0.25, 0.33). Bands are paired in order of energy, which understates a splitting where they cross. Here k is in the reciprocal axes of the conventional cell."]}, "run_times": {"this_property": ["r²SCAN+U single point, 2 runs (spin-polarised): 13 s (28 atoms, 36 k-points) and 90 s (56 atoms, 18 k-points) on 16 vCPUs (Intel Xeon)."]}}